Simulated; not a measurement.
{"formula": "C6H4Cl2N2Ni", "space_group": "Pnma", "property": "band gap and magnetic moments under pressure", "method": {"name": "r²SCAN+rVV10, from cells of slightly less and more volume with the shape and atoms relaxed, at 0 K", "program": "dft", "known_error": "In our tests of r²SCAN on nine mostly stiff crystals without moments, the gap's dE/d ln V was on average 1.0 eV from the measured one and its dE/dP 7 meV per GPa, though a soft crystal's error per GPa can be many times that, and those tests say nothing of a magnet's slopes."}, "notes": ["Its molecules, chains or layers are only weakly bound to one another, so the modulus, and any slope per GPa, is rough.", "The remaining notes are on the crystal's structure and ground state.", "Another structure of this formula may hold other molecules, as an isomer does, and then isn't a form of the same compound.", "Without a U, the gap in r²SCAN+rVV10 of a compound with moments on an open d shell can be several times too narrow.", "r²SCAN+rVV10 can choose the wrong magnetic order, or give one to a crystal that really has none."], "caution": "Some of these results are doubtful; see the notes after them.", "values": {"gap_slope_with_pressure_meV_per_GPa": -103, "gap_slope_with_log_volume_eV": 2.08, "least_direct_gap_slope_with_log_volume_eV": 0.61, "log_moment_slope_with_log_volume": -0.02, "hydrostatic_bulk_modulus_GPa": 20.2}, "structure": {"cell": {"a": 15.461, "b": 3.511, "c": 14.072}, "sites": [["Ni", "4c", 0.0092, 0.25, 0.1108], ["C", "4c", 0.0753, 0.25, 0.3078], ["C", "4c", 0.1103, 0.25, 0.4772], ["C", "4c", 0.1371, 0.25, 0.3804], ["C", "4c", 0.183, 0.25, 0.1941], ["C", "4c", 0.225, 0.25, 0.3569], ["C", "4c", 0.2477, 0.25, 0.2618], ["N", "4c", 0.0899, 0.25, 0.5563], ["N", "4c", 0.0986, 0.25, 0.2165], ["H", "4c", 0.0067, 0.25, 0.3237], ["H", "4c", 0.1982, 0.25, 0.119], ["H", "4c", 0.2743, 0.25, 0.4117], ["H", "4c", 0.3147, 0.25, 0.24], ["Cl", "4c", 0.07, 0.25, 0.8188], ["Cl", "4c", 0.4127, 0.25, 0.5261]], "relaxed_in": "r²SCAN+rVV10", "starting_structure": "a measured one from the Crystallography Open Database"}, "ground_state": {"method": "r²SCAN+rVV10", "program": "dft", "energy_above_hull_meV_per_atom": 256, "band_gap_eV": 2.4, "magnetic_order": "antiferromagnetic", "kind_of_order_is_decided_in_this_method": false}, "notes_on_the_results": {"notes": ["With 2% less and more volume (steps of 0.02 in ln V), and the shape and atoms relaxed, in the same magnetic order, the pressure changes by +0.44 and −0.37 GPa, which is a bulk modulus of 20.2 GPa. Each 1% of volume changes a by 0.35%, b by 0.30% and c by 0.35%.", "The r²SCAN+rVV10 gap changes by −43 meV when squeezed and by +40 meV when stretched, so dE/d ln V is 2.08 eV and dE/dP is −103.2 meV per GPa.", "The least direct gap changes by −13 meV when squeezed and by +11 meV when stretched, so its dE/d ln V is 0.61 eV and its dE/dP is −30.1 meV per GPa.", "The integral of the spin density's size, which is 0.14 μB per atom, changes by +0.05% when squeezed and by −0.04% when stretched, so d ln m/d ln V is −0.02.", "In this method a strain lowers the structure's energy, so it is mechanically unstable, and these results are for it with its symmetry kept.", "A slope of under 1 eV in the volume is within the method's error, so even its sign is unsure.", "The remaining notes are on the crystal's structure and ground state.", "Another structure of this formula, in space group Amm2, lies 7 meV per atom below the crystal.", "The magnetic order is undecided, since the lowest states are too close to rank with confidence."]}, "run_times": {"this_property": ["r²SCAN+rVV10 relaxation in a fixed cell, 8 runs (60 atoms, 56 k-points, spin-polarised): from 34 s (1 step) to 4.2 min (8 steps) on 16 vCPUs (AMD EPYC), summing to 15 min.", "r²SCAN+rVV10 single point with band energies, 3 runs (60 atoms, 56 k-points, bands at 30 k-points, spin-polarised): 44 to 68 s each on 16 vCPUs (AMD EPYC), summing to 2.9 min.", "Together these used 4.8 vCPU-hours."]}}